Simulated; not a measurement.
{"formula": "MgNb2Ir3Sb3", "space_group": "Cc", "property": "relaxed structure and formation energy", "method": {"name": "r²SCAN", "program": "our DFT code", "known_error": "On compounds other than oxides and halides in our tests, it missed measured formation enthalpies by 0.06 eV per atom and volumes by 1.6% on average. Its competing phases and elements may have used any of our builds. Put on one zero, their energies agreed within 0.13 meV per atom in nine of ten, but about one magnetic run in fifty ended in another state."}, "notes": ["A learned potential took the relaxation's first steps, and DFT finished it. No distortion of lower symmetry was looked for, except any that an order of spins or orbitals brings, so the crystal may be unstable against one.", "The values with spin–orbit coupling rest on a further run, with no atom moved. All the others leave it out. In our tests on six compounds, our DFT code and VASP differed by 0.01 eV per atom on average in the coupling's effect on the formation energy.", "The hull is built from a list of measured and predicted phases of these elements, in the same method. Most of those were relaxed by a learned potential and then loosely by DFT, which in a few left the potential's cell as it was.", "In our tests the cohesive energies of 22 transition metals missed by 0.4 eV per atom on average, and a compound carries its elements' errors in proportion.", "A label such as Nb1 counts that element's sites, in the structure's order.", "Our list of phases has no other structure of this formula, so none was compared."], "caution": "Some of these results are doubtful; see the notes after them.", "values": {"formation_energy_eV_per_atom": -0.689, "energy_above_hull_meV_per_atom": 0, "cohesive_energy_eV_per_atom": 5.53, "band_gap_eV": 0.79, "gap_is_direct": false, "least_direct_gap_eV": 0.81, "density_g_per_cm3": 10.63, "volume_Å3_per_atom": 20.0, "magnetic_order": "none", "formation_energy_with_spin_orbit_eV_per_atom": -0.674, "band_gap_with_spin_orbit_eV": 0.71, "least_direct_gap_with_spin_orbit_eV": 0.8, "dimensions_of_bonding": 3, "is_polar": true, "nearest_neighbours_Å": {"Nb–Ir": 2.59, "Ir–Sb": 2.64, "Mg–Ir": 2.77}, "neighbours": {"Mg": "4 Ir (1 at 2.77, 2 at 2.82 and 1 at 2.84 Å) and 6 Sb at 3.01 to 3.09 Å", "Nb1 and Nb2": "4 Ir at 2.59 to 2.66 Å and 6 Sb at 3.08 to 3.22 Å", "Ir1": "2 Nb at 2.59 and 2.60 Å, 4 Sb (1 at 2.64, 1 at 2.65 and 2 at 2.71 Å) and 2 Mg at 2.77 and 2.82 Å", "Ir2 and Ir3": "3 Nb at 2.64 to 2.66 Å, 4 Sb at 2.65 to 2.74 Å and 1 Mg at 2.82 to 2.84 Å", "Sb1, Sb2 and Sb3": "4 Ir at 2.64 to 2.74 Å, 2 Mg at 3.01 to 3.09 Å and 4 Nb at 3.08 to 3.22 Å"}, "lowest_mixture_of_other_formulas": [{"formula": "Nb4Ir5Sb5", "space_group": "I-4", "share_of_atoms": 0.682, "formation_energy_eV_per_atom": -0.618, "structure_is_from": "OQMD"}, {"formula": "Mg3Sb2", "space_group": "Ia-3", "share_of_atoms": 0.185, "formation_energy_eV_per_atom": -0.517, "structure_is_from": "the Materials Project"}, {"formula": "NbIr3", "space_group": "P6_3/mmc", "share_of_atoms": 0.109, "formation_energy_eV_per_atom": -0.687, "structure_is_by_analogy": true}, {"formula": "IrSb2", "space_group": "P2_1/c", "share_of_atoms": 0.023, "formation_energy_eV_per_atom": -0.434, "structure_is_from": "the Materials Project"}], "energy_above_that_mixture_meV_per_atom": -86}, "structure": {"cell": {"a": 7.61, "b": 13.176, "c": 7.618, "beta": 109.52}, "sites": [["Mg", "4a", 0, 0.0856, 0], ["Nb", "4a", 0.0024, 0.2514, 0.505], ["Nb", "4a", 0.0046, 0.4169, 0.005], ["Ir", "4a", 0.3649, 0.407, 0.1148], ["Ir", "4a", 0.3722, 0.2408, 0.6367], ["Ir", "4a", 0.3953, 0.0833, 0.1361], ["Sb", "4a", 0.2417, 0.0776, 0.7562], ["Sb", "4a", 0.2506, 0.247, 0.2576], ["Sb", "4a", 0.2654, 0.4198, 0.7484]], "relaxed_in": "r²SCAN", "before_relaxation": {"source": "a calculated one from the Open Quantum Materials Database", "space_group": "Cc", "cell": {"a": 7.651, "b": 13.242, "c": 7.648, "beta": 109.53}, "sites": [["Mg", "4a", 0, 0.085, 0], ["Nb", "4a", 0.0021, 0.2512, 0.5044], ["Nb", "4a", 0.0033, 0.4169, 0.0045], ["Ir", "4a", 0.3653, 0.4078, 0.1156], ["Ir", "4a", 0.3718, 0.2416, 0.6357], ["Ir", "4a", 0.3935, 0.0833, 0.1352], ["Sb", "4a", 0.2416, 0.0778, 0.7556], ["Sb", "4a", 0.2498, 0.247, 0.2566], ["Sb", "4a", 0.2644, 0.4197, 0.7478]]}}, "notes_on_the_results": {"notes": ["The formation energy is relative to hcp Mg, bcc Nb, fcc Ir and rhombohedral Sb.", "The Mg₃Sb₂ in the mixture lies 21 meV per atom below its usual form, which is in space group P-3m1 (COD 1539534).", "The NbIr₃ in the mixture lies 9 meV per atom below a measured form, which is in space group Pm-3m (COD 1538111).", "The relaxed crystal is itself among the listed phases, one from OQMD.", "No moments survive from a start with parallel spins.", "The band gap is indirect, from a point near k = (0.59, 0.18, −0.05) to the zone-boundary point k = (0, 1, 0). The least direct gap lies at the zone-boundary point k = (0, 1, 0). Here k is in the reciprocal axes of the conventional cell.", "Without spin–orbit coupling, a narrow gap in r²SCAN of a compound of Sb, Te, Hg or Tl can be too wide as well as too narrow."]}, "run_times": {"relaxation_and_ground_state": ["The learned potential PET-MAD, first guess at the structure, which DFT may not use (18 atoms): 13 s on 4 vCPUs (AMD EPYC).", "Our DFT code, r²SCAN single point, 2 runs (18 atoms): 21 s (32 k-points) and 40 s (3×3×3 k-mesh, spin-polarised) on 4 vCPUs (AMD EPYC).", "Our DFT code, r²SCAN single point (18 atoms, 96 k-points): 16 s on 16 vCPUs (AMD EPYC).", "Our DFT code, r²SCAN relaxation (18 atoms, 3×3×3 k-mesh, 5 steps): 15 s on 16 vCPUs (AMD EPYC).", "Our DFT code, r²SCAN single point with band energies, 2 runs (18 atoms, 4×4×4 k-mesh): 13 s (bands at 14 k-points) and 32 s (bands at 95 k-points) on 16 vCPUs (AMD EPYC).", "Our DFT code, r²SCAN+SOC single point with band energies (18 atoms, 32 k-points, bands at 12 k-points): 39 s on 16 vCPUs (AMD EPYC).", "Together these used 36 vCPU-minutes."]}}